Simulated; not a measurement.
{"formula": "RbPSe6", "space_group": "Pca2_1", "property": "surface energy and band edges", "of": {"face": "(1 1 0)", "termination": "RbSe, with 2 Se at 0.55 Å beneath it as cut"}, "method": {"name": "r²SCAN+rVV10 on a slab, with HSE06 for the band edges that are marked so", "program": "dft", "known_error": "In our tests on ten faces, ionisation energies were on average 0.4 eV off in HSE06 and 0.8 in r²SCAN, and up to 1.1 and 1.7 too low (MgO), and seven faces' affinities 0.3 and 0.4 eV off on average, and up to 0.9 and 1.2; the surface energy is untested."}, "notes": ["The band edges are the crystal's own, and leave out the face's states in the gap.", "The cut breaks 11.6 Rb–Se (3.50 to 3.98 Å) and 1.3 Se–Se (2.41 Å) bonds per nm², for the two new faces together.", "The slab is bare and stoichiometric. A learned potential (PET-OMat) chose its cut and starting positions, from which r²SCAN+rVV10 relaxed it, with its middle held. A reconstruction may have been missed.", "The remaining notes are on the crystal's structure and ground state.", "The gap in r²SCAN+rVV10 is typically 20 to 30% too narrow, by our tests."], "caution": "Some of these results are doubtful; see the notes after them.", "values": {"surface_energy_J_per_m2": 0.31, "ionisation_energy_eV": 5.38, "electron_affinity_eV": 3.27, "ionisation_energy_hse06_eV": 5.69, "electron_affinity_hse06_eV": 3.01, "gap_at_face_eV": 0.82, "filled_surface_states_above_valence_top_eV": 0.84, "empty_surface_states_below_conduction_bottom_eV": 0.45, "tensile_surface_stress_averaged_over_directions_N_per_m": 0.1, "outer_atoms_move_out_from_slab_middle_A": {"Rb": -0.23, "Se": 0.24}}, "structure": {"cell": {"a": 11.792, "b": 6.852, "c": 11.414}, "sites": [["Rb", "4a", 0.1317, 0.185, 0], ["P", "4a", 0.1659, 0.7714, 0.3091], ["Se", "4a", 0.0833, 0.6735, 0.1348], ["Se", "4a", 0.1051, 0.2559, 0.6889], ["Se", "4a", 0.1246, 0.0749, 0.3384], ["Se", "4a", 0.1297, 0.9327, 0.6098], ["Se", "4a", 0.1354, 0.5629, 0.4477], ["Se", "4a", 0.1456, 0.7352, 0.7798]], "relaxed_in": "r²SCAN+rVV10", "starting_structure": "a measured one from the Crystallography Open Database", "slab": {"atoms": 96, "thickness_A": 17.8, "surface_cell": {"a": 11.41, "b": 13.64, "gamma": 90.0}}}, "ground_state": {"method": "r²SCAN+rVV10", "program": "dft", "energy_above_hull_meV_per_atom": 0, "magnetic_order": "none"}, "notes_on_the_results": {"notes": ["The face's states suggest that broken Se–Se bonds are left dangling, and a face that rebonds can have a far lower energy and other band edges."]}, "run_times": {"this_property": ["The learned potential PET-OMat, first guess at the structure, which DFT may not use (32 atoms): 11 s on 4 vCPUs (AMD EPYC).", "The learned potential PET-OMat, screening and relaxations of candidate slabs, 6 runs: from 84 s (at most 128 atoms, 1 face) to 11 min (at most 128 atoms, 13 faces) on 16 vCPUs, summing to 24 min.", "r²SCAN+rVV10 relaxation in a fixed cell, 4 runs (4 k-points, cell with vacuum): from 84 s (64 atoms, 11 steps) to 3.7 min (96 atoms, 7 steps) on 16 vCPUs, summing to 9.6 min.", "r²SCAN+rVV10 single point, 22 runs: from 12 s (32 atoms, 18 k-points) to 16 min (160 atoms, 20 k-points, cell with vacuum) on 16 vCPUs, summing to 62 min.", "r²SCAN+rVV10 single point (32 atoms, 16 k-points): 90 s on 4 vCPUs (Intel Xeon).", "r²SCAN+rVV10 single point with band energies, 2 runs (96 atoms, bands at 12 k-points, cell with vacuum): 3.0 min (9 k-points) and 3.8 min (4 k-points) on 16 vCPUs (AMD EPYC).", "r²SCAN+rVV10 single point with band energies, 2 runs (32 atoms, 12 k-points, bands at 1 k-point): 53 to 62 s each on 4 vCPUs (Intel Xeon).", "HSE06 single point with band energies (32 atoms, 8 k-points, bands at 4 k-points): 2.5 min on 32 vCPUs (Intel Xeon).", "HSE06 single point, 2 runs (64 atoms, 4 k-points, cell with vacuum): 8.0 to 13 min each on 16 vCPUs (Intel Xeon).", "Together these used 35 vCPU-hours.", "These runs were for 7 cuts of its faces together."]}}